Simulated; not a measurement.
{"material": "amorphous Ge₂₅Sb₉Te₄₀Se₂₆", "family": "selector and phase-change alloys", "design": {"base": "Te", "second": "Se", "second_percent": 26, "third": "Ge", "third_percent": 25, "fourth": "Sb", "fourth_percent": 9}, "nominal_atomic_percent": {"Ge": 25.0, "Sb": 9.0, "Se": 26.0, "Te": 40.0}, "method": "One cell of this glass, which learned potentials quenched from the melt and DFT then relaxed. One cell's values scatter about the glass's. The melts were cooled under a load, which was chosen to bring six trial glasses near their measured densities. So fast a quench leaves more disorder than a real glass has, and the composition may really crystallise or unmix. VASP then calculated the cells in r²SCAN+rVV10 at one k-point, without spin. A cell counts as relaxed if no force is over 0.15 eV/Å. A learned potential proposes how the ions follow a strain or a field, and directions in which it slides are pinned. That can leave one cell's modulus a fifth too high. The moduli are Voigt's averages, an upper bound. Neighbours are counted within 0.4 Å of the sum of their covalent radii but not across four-membered rings, and their means are over the atoms. The mean bond length averages each kind of bond's median. The formation energy is from the elements' crystals and molecules, whose runs had their own cutoff and k-meshes, with no correction. The electrons' responses are plain r²SCAN's. The spectrum is of independent electrons on a finer mesh, with the empty bands raised by HSE06's shift. Tauc's line is fitted where α is 100,000 to 400,000 per cm. The index is at 1550 nm, from that spectrum alone. The index leaves out the defects' absorption, below the Tauc gap or under 0.25 eV in r²SCAN. A nearly gapless cell's index can be a fifth from the others'.", "check_against_measurements": {"summary": "Against measurements on chalcogenide films and glasses, this method's mean error, and its root-mean-square error in a change, were: density 3% low and 4% (32 cases, and 1 with no value); Young's modulus 14% low and 20% (32 cases); index 7% high and 11% (18 cases); dielectric constant κ 4% high and 24% (8 cases, and 2 with no value); Tauc gap 22% low and 29% (27 cases). Over amorphous materials of all sorts, they were 1% high and 2% for 50 bond lengths, and 1% high and 13% for 53 coordination numbers. Between like materials the Tauc gap did no better than predicting no change. There were too few cases to judge dielectric constant κ. No formation energy or thermal conductivity was compared.", "properties": {"density": {"bar": "met", "least_change_taken_as_resolved": "10%"}, "Young's modulus": {"bar": "missed, with an error in a change of 20%, against a bar of 13% and 44% for predicting no change", "least_change_taken_as_resolved": "22%"}, "refractive index": {"bar": "missed, with an error in a change of 11%, against a bar of 3.5% and 22% for predicting no change", "least_change_taken_as_resolved": "13%"}, "mean bond length": {"bar": "missed, with an error in a change of 2.7% among films, against a bar of 2% and 22% for predicting no change", "least_change_taken_as_resolved": "4%"}, "mean coordination number": {"bar": "missed, with an error in a change of 13% (15% among films), against a bar of 10% and 69% for predicting no change", "least_change_taken_as_resolved": "17%"}}, "failed": {"Tauc gap, between like materials": "an error in a change of 29%, against a bar of 9% and 24% for predicting no change"}}, "atoms_in_the_cell": {"Ge": 25, "Sb": 10, "Se": 26, "Te": 40}, "density_g_per_cm3": 5.019, "youngs_modulus_gpa": 18.734, "mean_coordination": 2.614, "mean_bond_length_angstrom": 2.593, "formation_energy_ev_per_atom": -0.055, "static_dielectric_constant": 18.073, "refractive_index": 3.431, "tauc_gap_ev": 1.085, "bulk_modulus_gpa": 15.319, "shear_modulus_gpa": 7.227, "electronic_dielectric_constant": 10.457, "hse06_gap_between_levels_at_gamma_ev": 0.889, "failures": [], "structure_from_the_learned_potential": {"cubic_cell_side_angstrom": 14.97, "positions_angstrom": {"Ge": [[7.286, 13.153, 1.684], [11.01, 9.704, 9.074], [11.802, 8.114, 0.551], [4.617, 3.539, 3.786], [7.991, 11.238, 9.259], [14.003, 4.741, 0.355], [11.704, 11.771, 7.642], [13.037, 6.596, 9.219], [8.103, 2.893, 11.614], [11.608, 6.749, 7.256], [9.092, 6.719, 11.083], [7.397, 3.236, 1.185], [1.334, 14.545, 9.092], [4.452, 2.7, 11.824], [11.522, 3.28, 8.995], [10.716, 4.377, 1.518], [1.372, 3.535, 13.539], [4.249, 9.861, 7.859], [8.479, 3.907, 13.91], [13.485, 14.102, 0.937], [11.525, 8.891, 4.179], [14.809, 12.528, 9.323], [0.495, 11.279, 0.824], [4.911, 13.316, 8.898], [12.789, 0.176, 4.488]], "Sb": [[3.907, 10.494, 1.181], [13.315, 11.204, 12.556], [5.35, 5.867, 10.388], [0.664, 9.167, 10.0], [1.288, 14.649, 4.743], [6.901, 10.057, 3.828], [7.508, 12.942, 6.06], [3.728, 6.222, 6.828], [1.26, 3.798, 9.596], [10.197, 11.797, 1.298]], "Se": [[0.677, 11.848, 11.441], [3.661, 12.081, 7.267], [12.543, 13.06, 9.637], [1.705, 10.155, 2.499], [12.378, 4.802, 10.62], [3.756, 3.027, 9.547], [9.464, 10.299, 10.847], [12.498, 8.496, 10.573], [9.703, 7.966, 7.937], [0.113, 10.635, 7.917], [12.874, 4.519, 2.441], [8.706, 6.24, 13.532], [13.519, 11.967, 1.953], [10.979, 9.964, 14.312], [13.133, 8.479, 2.442], [10.758, 3.285, 14.382], [9.405, 12.841, 8.146], [12.985, 8.187, 5.94], [6.243, 12.17, 10.518], [6.339, 1.281, 11.466], [1.371, 5.161, 11.774], [7.764, 4.71, 9.999], [14.865, 9.732, 14.12], [3.334, 8.668, 6.009], [2.762, 1.642, 13.155], [14.063, 13.378, 5.452]], "Te": [[5.899, 8.031, 13.976], [2.307, 0.893, 7.123], [4.102, 1.144, 2.998], [10.846, 0.577, 6.239], [5.529, 4.904, 1.74], [6.708, 8.239, 11.253], [3.488, 9.095, 10.191], [8.611, 12.879, 13.459], [9.093, 3.281, 3.178], [10.8, 4.34, 6.663], [8.688, 0.017, 4.522], [6.848, 9.477, 7.627], [3.256, 8.886, 13.874], [1.923, 13.171, 14.676], [5.459, 12.589, 3.594], [8.06, 9.991, 1.305], [9.541, 6.828, 1.434], [6.28, 0.026, 7.509], [6.257, 3.356, 5.812], [9.629, 7.084, 4.197], [5.082, 4.903, 13.024], [10.135, 1.619, 10.508], [13.917, 2.637, 13.787], [11.493, 0.156, 2.199], [5.995, 12.616, 14.314], [6.403, 0.819, 0.833], [0.896, 0.154, 1.409], [3.3, 14.152, 10.742], [12.739, 13.88, 13.425], [9.084, 0.487, 14.329], [1.596, 4.95, 0.746], [6.461, 6.069, 6.111], [13.514, 1.875, 8.036], [14.784, 1.272, 10.49], [0.506, 6.774, 8.339], [14.703, 1.943, 4.096], [2.541, 4.934, 4.592], [5.024, 8.334, 2.608], [12.944, 6.582, 13.803], [10.641, 11.332, 4.261]]}}, "structure_relaxed_by_dft": {"cubic_cell_side_angstrom": 14.995, "positions_angstrom": {"Ge": [[7.346, 13.187, 1.587], [11.075, 9.745, 9.086], [11.716, 8.074, 0.527], [4.405, 3.376, 4.201], [8.032, 11.238, 9.21], [13.974, 4.691, 0.467], [11.778, 11.754, 7.599], [13.143, 6.687, 9.174], [8.179, 3.035, 11.363], [11.738, 6.868, 7.193], [9.096, 6.886, 11.193], [7.479, 3.401, 1.475], [1.338, 14.585, 9.069], [4.476, 2.714, 11.707], [11.652, 3.34, 8.784], [10.69, 4.321, 1.762], [1.361, 3.441, 13.642], [4.293, 9.924, 7.884], [8.219, 3.831, 13.902], [13.531, 14.128, 0.976], [11.484, 9.01, 4.15], [14.819, 12.613, 9.305], [0.468, 11.25, 0.726], [4.951, 13.408, 8.82], [12.829, 0.012, 4.541]], "Sb": [[3.922, 10.435, 1.187], [13.254, 11.25, 12.495], [5.437, 5.985, 10.353], [0.733, 9.245, 10.075], [1.374, 14.472, 4.749], [7.022, 10.058, 3.843], [7.517, 12.958, 6.037], [3.858, 6.277, 6.96], [1.139, 3.879, 9.735], [10.178, 11.761, 1.113]], "Se": [[0.609, 11.923, 11.459], [3.884, 12.127, 7.094], [12.539, 13.116, 9.596], [1.661, 10.074, 2.388], [12.434, 4.824, 10.485], [3.603, 3.087, 9.49], [9.488, 10.326, 10.847], [12.581, 8.54, 10.592], [9.813, 7.978, 7.984], [0.177, 10.696, 7.956], [12.912, 4.493, 2.589], [8.751, 6.201, 13.593], [13.536, 11.942, 1.9], [10.909, 9.854, 14.207], [13.052, 8.477, 2.416], [10.607, 3.217, 14.671], [9.451, 12.836, 8.103], [13.015, 8.429, 5.916], [6.307, 12.264, 10.436], [6.351, 1.368, 11.136], [1.366, 5.158, 11.978], [7.84, 5.033, 9.793], [14.816, 9.735, 14.017], [3.226, 8.688, 6.164], [2.841, 1.633, 13.138], [14.05, 13.238, 5.52]], "Te": [[5.955, 7.903, 14.102], [2.377, 0.807, 7.078], [3.867, 0.996, 3.478], [10.912, 0.605, 6.275], [5.277, 4.651, 2.097], [6.68, 8.353, 11.425], [3.528, 9.462, 10.283], [8.622, 12.862, 13.403], [9.133, 3.346, 3.582], [11.003, 4.48, 6.476], [8.744, 0.08, 4.589], [6.871, 9.319, 7.769], [3.308, 8.769, 13.941], [1.835, 13.165, 14.582], [5.572, 12.579, 3.561], [8.041, 9.984, 1.252], [9.476, 6.765, 1.434], [6.37, 0.096, 7.453], [6.202, 3.438, 6.138], [9.586, 7.218, 4.189], [5.194, 4.88, 12.946], [10.066, 1.664, 9.959], [13.885, 2.593, 13.895], [11.492, 0.066, 2.274], [6.033, 12.622, 14.246], [6.712, 0.863, 0.77], [0.961, 0.1, 1.416], [3.317, 14.119, 10.698], [12.742, 13.903, 13.481], [9.156, 0.549, 14.347], [1.543, 4.817, 0.879], [6.419, 6.153, 5.802], [13.695, 1.922, 7.891], [14.671, 1.283, 10.442], [0.627, 6.875, 8.357], [14.786, 1.738, 4.111], [2.374, 4.849, 4.997], [5.025, 8.347, 2.715], [12.838, 6.45, 13.887], [10.62, 11.434, 4.198]]}}, "run_times": ["melt and quench on a learned NEP in LAMMPS, and an anneal on PET-MAD-S 1.6, 6 runs (99 to 101 atoms): 665 to 872 s each on 4 vCPUs (AMD EPYC, Intel Xeon).", "r²SCAN+rVV10 relaxation in VASP, 6 runs (99 to 101 atoms): 792 to 1,441 s each on 16 vCPUs (AMD EPYC).", "r²SCAN response to a field in VASP, 3 runs (99 to 101 atoms): 3,012 to 3,728 s each on 16 vCPUs (AMD EPYC).", "r²SCAN+rVV10 force constants in VASP, 3 runs (99 to 101 atoms): 685 to 842 s each on 16 vCPUs (AMD EPYC).", "r²SCAN+rVV10 elastic constants in VASP, 6 runs (99 to 101 atoms): 794 to 2,070 s each on 16 vCPUs (AMD EPYC, Intel Xeon).", "HSE06 levels in VASP, 4 runs (99 to 101 atoms): 222 to 378 s each on 16 vCPUs (AMD EPYC, Intel Xeon).", "r²SCAN optical spectrum in VASP, 4 runs (99 to 101 atoms): 514 to 952 s each on 16 vCPUs (AMD EPYC).", "r²SCAN response to a field in VASP, with no result: 8,891 s on 16 vCPUs (AMD EPYC)."]}